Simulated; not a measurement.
{"material": "amorphous Ta₀.₈Ti₀.₂O₂.₄ on GaN", "family": "amorphous insulators on GaN and silicon carbide", "design": {"channel": "GaN", "host": "Ta", "guest": "Ti", "share": 0.2, "nitrogen": 0}, "what": "one periodic stack of amorphous Ta₀.₈Ti₀.₂O₂.₄ and GaN(0001), with two interfaces", "formula": "Ga120Ta24Ti6H18N120O81", "method": "Quenched from the melt with the learned potential PET-MAD, and partly relaxed in r²SCAN with the channel's inner planes held. The barriers use this stack's line-up, HSE06 edges for the channel, and dielectric-dependent PBE0 edges for the vibrating glass. The channel is two mirrored halves, whose backs are capped with hydrogen and face each other across a gap.", "check_against_measurements": {"summary": "Barriers for holes were compared with 18 photoemission values from three groups, mostly of simple oxides on GaN. A change of insulator within one group's values was 0.63 eV off, against 1.03 eV for predicting no change, but among the metal oxides alone it was hardly better than predicting no change. Barriers for electrons failed the same check (1.6 eV off, no better than no change), and oxynitrides, the interface's own dipole and the other properties are unchecked.", "properties": {"barrier for holes": {"bar": "missed, with an error in a change of 0.63 eV, where 0.5 was allowed and predicting no change gives 1.03", "least_change_taken_as_resolved": "0.65 eV"}}, "failed": {"barrier for electrons": "an error in a change of 1.63 eV, against a bar of 0.50 and 1.60 for predicting no change"}}, "known_limit": "Against 12 measured cases on GaN and SiC, ten of this method's conduction edges were within about 0.8 eV, as often high as low. MgO's was about 3 eV too low, and that of an oxide of Al and Ti 1.5 eV too high. So a change in the barrier for electrons between insulators was no better than predicting none.", "caveats": ["By our own rule, a cell is partly crystallised if its cations' strongest Bragg peak is over half a perfect crystal's. Glassy ones have 0.15 to 0.4 of it, and some lie between.", "The hybrid's gaps of these glasses can miss those of real films by about 2 eV either way. Silica's is 9.9 eV against a measured 8.9 (Afanas'ev and Stesmans, 2000), and MgO's barriers on GaN are 2.3 eV for holes and 0.1 for electrons, against a measured 1.2 and 2.8 (Supardan and colleagues, 2019)."], "against_photoemission": "This very pair wasn't compared. In the check's Ta₂O₅ on GaN, the insulator's conduction edge over the channel's valence edge is 0.78 eV above one group's measured value, and the barrier for holes is 0.44 eV above one group's measured value. This design may miss by another amount.", "quench_ps": 13.8, "partly_crystallised": false, "strongest_bragg_peak_of_the_cations": 0.348, "barriers_ev": {"electrons": 0.501, "holes": 1.786}, "r2scan_gap_at_one_k_point_ev": 1.602, "largest_force_left_ev_angstrom": 0.084, "structure_from_learned_potential": {"lattice_angstrom": [[9.567, 5.524, 0.0], [-9.567, 5.524, 0.0], [0.0, 0.0, 47.945]], "sites_fractional": [["Ga", 0.0019, 0.5017, 0.5856], ["Ga", 0.1695, 0.8375, 0.5827], ["Ga", 0.9952, 0.9973, 0.5838], ["Ga", 0.166, 0.3337, 0.5829], ["Ga", 0.3371, 0.6667, 0.5868], ["Ga", 0.3357, 0.1692, 0.5845], ["Ga", 0.4973, 0.4987, 0.5857], ["Ga", 0.6664, 0.8349, 0.5842], ["Ga", 0.4991, 0.999, 0.5844], ["Ga", 0.6653, 0.3364, 0.5853], ["Ga", 0.8331, 0.6677, 0.5851], ["Ga", 0.8326, 0.1694, 0.5817], ["N", 0.1712, 0.668, 0.5726], ["N", 0.3348, 0.0027, 0.5712], ["N", 0.1651, 0.165, 0.5721], ["N", 0.3344, 0.502, 0.5714], ["N", 0.4985, 0.831, 0.5712], ["N", 0.5002, 0.3365, 0.5708], ["N", 0.6658, 0.666, 0.5729], ["N", 0.8304, 0.0006, 0.5699], ["N", 0.6637, 0.169, 0.5718], ["N", 0.8349, 0.5012, 0.5722], ["N", 0.9994, 0.8328, 0.571], ["N", 0.0004, 0.3373, 0.5711], ["Ga", 0.1679, 0.6663, 0.5314], ["Ga", 0.3339, 0.0007, 0.5307], ["Ga", 0.1667, 0.1662, 0.531], ["Ga", 0.3345, 0.5013, 0.531], ["Ga", 0.4994, 0.8324, 0.531], ["Ga", 0.5003, 0.3341, 0.5308], ["Ga", 0.6664, 0.6662, 0.5315], ["Ga", 0.8327, 0.9995, 0.5301], ["Ga", 0.6655, 0.1671, 0.5309], ["Ga", 0.8335, 0.5, 0.5314], ["Ga", 0.9995, 0.833, 0.5306], ["Ga", 0.0003, 0.3346, 0.5305], ["N", 0.0, 0.5, 0.5177], ["N", 0.1667, 0.8333, 0.5177], ["N", 0.0, 0.0, 0.5177], ["N", 0.1667, 0.3333, 0.5177], ["N", 0.3333, 0.6667, 0.5177], ["N", 0.3333, 0.1667, 0.5177], ["N", 0.5, 0.5, 0.5177], ["N", 0.6667, 0.8333, 0.5177], ["N", 0.5, 0.0, 0.5177], ["N", 0.6667, 0.3333, 0.5177], ["N", 0.8333, 0.6667, 0.5177], ["N", 0.8333, 0.1667, 0.5177], ["Ga", 0.0, 0.5, 0.4769], ["Ga", 0.1667, 0.8333, 0.4769], ["Ga", 0.0, 0.0, 0.4769], ["Ga", 0.1667, 0.3333, 0.4769], ["Ga", 0.3333, 0.6667, 0.4769], ["Ga", 0.3333, 0.1667, 0.4769], ["Ga", 0.5, 0.5, 0.4769], ["Ga", 0.6667, 0.8333, 0.4769], ["Ga", 0.5, 0.0, 0.4769], ["Ga", 0.6667, 0.3333, 0.4769], ["Ga", 0.8333, 0.6667, 0.4769], ["Ga", 0.8333, 0.1667, 0.4769], ["N", 0.1667, 0.6667, 0.4635], ["N", 0.3333, 1.0, 0.4635], ["N", 0.1667, 0.1667, 0.4635], ["N", 0.3333, 0.5, 0.4635], ["N", 0.5, 0.8333, 0.4635], ["N", 0.5, 0.3333, 0.4635], ["N", 0.6667, 0.6667, 0.4635], ["N", 0.8333, 1.0, 0.4635], ["N", 0.6667, 0.1667, 0.4635], ["N", 0.8333, 0.5, 0.4635], ["N", 0.0, 0.8333, 0.4635], ["N", 1.0, 0.3333, 0.4635], ["Ga", 0.1667, 0.6667, 0.4227], ["Ga", 0.3333, 1.0, 0.4227], ["Ga", 0.1667, 0.1667, 0.4227], ["Ga", 0.3333, 0.5, 0.4227], ["Ga", 0.5, 0.8333, 0.4227], ["Ga", 0.5, 0.3333, 0.4227], ["Ga", 0.6667, 0.6667, 0.4227], ["Ga", 0.8333, 1.0, 0.4227], ["Ga", 0.6667, 0.1667, 0.4227], ["Ga", 0.8333, 0.5, 0.4227], ["Ga", 0.0, 0.8333, 0.4227], ["Ga", 1.0, 0.3333, 0.4227], ["N", 0.0, 0.5, 0.4093], ["N", 0.1667, 0.8333, 0.4093], ["N", 0.0, 0.0, 0.4093], ["N", 0.1667, 0.3333, 0.4093], ["N", 0.3333, 0.6667, 0.4093], ["N", 0.3333, 0.1667, 0.4093], ["N", 0.5, 0.5, 0.4093], ["N", 0.6667, 0.8333, 0.4093], ["N", 0.5, 0.0, 0.4093], ["N", 0.6667, 0.3333, 0.4093], ["N", 0.8333, 0.6667, 0.4093], ["N", 0.8333, 0.1667, 0.4093], ["Ga", 0.0, 0.5, 0.3685], ["Ga", 0.1667, 0.8333, 0.3685], ["Ga", 0.0, 0.0, 0.3685], ["Ga", 0.1667, 0.3333, 0.3685], ["Ga", 0.3333, 0.6667, 0.3685], ["Ga", 0.3333, 0.1667, 0.3685], ["Ga", 0.5, 0.5, 0.3685], ["Ga", 0.6667, 0.8333, 0.3685], ["Ga", 0.5, 0.0, 0.3685], ["Ga", 0.6667, 0.3333, 0.3685], ["Ga", 0.8333, 0.6667, 0.3685], ["Ga", 0.8333, 0.1667, 0.3685], ["N", 0.1667, 0.6667, 0.3552], ["N", 0.3333, 1.0, 0.3552], ["N", 0.1667, 0.1667, 0.3552], ["N", 0.3333, 0.5, 0.3552], ["N", 0.5, 0.8333, 0.3552], ["N", 0.5, 0.3333, 0.3552], ["N", 0.6667, 0.6667, 0.3552], ["N", 0.8333, 1.0, 0.3552], ["N", 0.6667, 0.1667, 0.3552], ["N", 0.8333, 0.5, 0.3552], ["N", 0.0, 0.8333, 0.3552], ["N", 1.0, 0.3333, 0.3552], ["H", 0.3333, 1.0, 0.3339], ["H", 0.1667, 0.1667, 0.3339], ["H", 0.3333, 0.5, 0.3339], ["H", 0.5, 0.8333, 0.3339], ["H", 0.6667, 0.6667, 0.3339], ["H", 0.6667, 0.1667, 0.3339], ["H", 0.8333, 0.5, 0.3339], ["H", 0.0, 0.8333, 0.3339], ["H", 1.0, 0.3333, 0.3339], ["Ga", 0.0027, 0.5044, 0.9995], ["Ga", 0.1644, 0.8371, 0.9997], ["Ga", 0.9945, 0.0013, 0.0018], ["Ga", 0.1807, 0.3276, 0.9996], ["Ga", 0.3288, 0.6679, 0.9992], ["Ga", 0.3279, 0.1826, 0.0003], ["Ga", 0.4801, 0.4864, 0.995], ["Ga", 0.6665, 0.8324, 0.9986], ["Ga", 0.4991, 0.0053, 0.0004], ["Ga", 0.6694, 0.3359, 0.9998], ["Ga", 0.8279, 0.6653, 0.0012], ["Ga", 0.8332, 0.169, 0.0013], ["N", 0.1655, 0.6715, 0.014], ["N", 0.3313, 0.0089, 0.0118], ["N", 0.1562, 0.1577, 0.0168], ["N", 0.3313, 0.5062, 0.0134], ["N", 0.4991, 0.8358, 0.0115], ["N", 0.5066, 0.3382, 0.0129], ["N", 0.66, 0.6644, 0.0126], ["N", 0.8263, 0.9991, 0.0142], ["N", 0.6672, 0.17, 0.0142], ["N", 0.8349, 0.5004, 0.0137], ["N", 0.9961, 0.834, 0.0129], ["N", 0.0078, 0.3357, 0.0109], ["Ga", 0.1668, 0.6671, 0.054], ["Ga", 0.3327, 0.0017, 0.0533], ["Ga", 0.1657, 0.1659, 0.0556], ["Ga", 0.3342, 0.5012, 0.0535], ["Ga", 0.5002, 0.8331, 0.0531], ["Ga", 0.5016, 0.3353, 0.0534], ["Ga", 0.6646, 0.6658, 0.053], ["Ga", 0.8319, 0.9992, 0.0543], ["Ga", 0.6667, 0.1676, 0.0543], ["Ga", 0.8335, 0.4998, 0.054], ["Ga", 0.9997, 0.8335, 0.0539], ["Ga", 0.0024, 0.3342, 0.053], ["N", 0.0, 0.5, 0.0675], ["N", 0.1667, 0.8333, 0.0675], ["N", 0.0, 0.0, 0.0675], ["N", 0.1667, 0.3333, 0.0675], ["N", 0.3333, 0.6667, 0.0675], ["N", 0.3333, 0.1667, 0.0675], ["N", 0.5, 0.5, 0.0675], ["N", 0.6667, 0.8333, 0.0675], ["N", 0.5, 0.0, 0.0675], ["N", 0.6667, 0.3333, 0.0675], ["N", 0.8333, 0.6667, 0.0675], ["N", 0.8333, 0.1667, 0.0675], ["Ga", 0.0, 0.5, 0.1083], ["Ga", 0.1667, 0.8333, 0.1083], ["Ga", 0.0, 0.0, 0.1083], ["Ga", 0.1667, 0.3333, 0.1083], ["Ga", 0.3333, 0.6667, 0.1083], ["Ga", 0.3333, 0.1667, 0.1083], ["Ga", 0.5, 0.5, 0.1083], ["Ga", 0.6667, 0.8333, 0.1083], ["Ga", 0.5, 0.0, 0.1083], ["Ga", 0.6667, 0.3333, 0.1083], ["Ga", 0.8333, 0.6667, 0.1083], ["Ga", 0.8333, 0.1667, 0.1083], ["N", 0.1667, 0.6667, 0.1217], ["N", 0.3333, 1.0, 0.1217], ["N", 0.1667, 0.1667, 0.1217], ["N", 0.3333, 0.5, 0.1217], ["N", 0.5, 0.8333, 0.1217], ["N", 0.5, 0.3333, 0.1217], ["N", 0.6667, 0.6667, 0.1217], ["N", 0.8333, 1.0, 0.1217], ["N", 0.6667, 0.1667, 0.1217], ["N", 0.8333, 0.5, 0.1217], ["N", 0.0, 0.8333, 0.1217], ["N", 1.0, 0.3333, 0.1217], ["Ga", 0.1667, 0.6667, 0.1625], ["Ga", 0.3333, 1.0, 0.1625], ["Ga", 0.1667, 0.1667, 0.1625], ["Ga", 0.3333, 0.5, 0.1625], ["Ga", 0.5, 0.8333, 0.1625], ["Ga", 0.5, 0.3333, 0.1625], ["Ga", 0.6667, 0.6667, 0.1625], ["Ga", 0.8333, 1.0, 0.1625], ["Ga", 0.6667, 0.1667, 0.1625], ["Ga", 0.8333, 0.5, 0.1625], ["Ga", 0.0, 0.8333, 0.1625], ["Ga", 1.0, 0.3333, 0.1625], ["N", 0.0, 0.5, 0.1759], ["N", 0.1667, 0.8333, 0.1759], ["N", 0.0, 0.0, 0.1759], ["N", 0.1667, 0.3333, 0.1759], ["N", 0.3333, 0.6667, 0.1759], ["N", 0.3333, 0.1667, 0.1759], ["N", 0.5, 0.5, 0.1759], ["N", 0.6667, 0.8333, 0.1759], ["N", 0.5, 0.0, 0.1759], ["N", 0.6667, 0.3333, 0.1759], ["N", 0.8333, 0.6667, 0.1759], ["N", 0.8333, 0.1667, 0.1759], ["Ga", 0.0, 0.5, 0.2167], ["Ga", 0.1667, 0.8333, 0.2167], ["Ga", 0.0, 0.0, 0.2167], ["Ga", 0.1667, 0.3333, 0.2167], ["Ga", 0.3333, 0.6667, 0.2167], ["Ga", 0.3333, 0.1667, 0.2167], ["Ga", 0.5, 0.5, 0.2167], ["Ga", 0.6667, 0.8333, 0.2167], ["Ga", 0.5, 0.0, 0.2167], ["Ga", 0.6667, 0.3333, 0.2167], ["Ga", 0.8333, 0.6667, 0.2167], ["Ga", 0.8333, 0.1667, 0.2167], ["N", 0.1667, 0.6667, 0.23], ["N", 0.3333, 1.0, 0.23], ["N", 0.1667, 0.1667, 0.23], ["N", 0.3333, 0.5, 0.23], ["N", 0.5, 0.8333, 0.23], ["N", 0.5, 0.3333, 0.23], ["N", 0.6667, 0.6667, 0.23], ["N", 0.8333, 1.0, 0.23], ["N", 0.6667, 0.1667, 0.23], ["N", 0.8333, 0.5, 0.23], ["N", 0.0, 0.8333, 0.23], ["N", 1.0, 0.3333, 0.23], ["H", 0.3333, 1.0, 0.2513], ["H", 0.1667, 0.1667, 0.2513], ["H", 0.3333, 0.5, 0.2513], ["H", 0.5, 0.8333, 0.2513], ["H", 0.6667, 0.6667, 0.2513], ["H", 0.6667, 0.1667, 0.2513], ["H", 0.8333, 0.5, 0.2513], ["H", 0.0, 0.8333, 0.2513], ["H", 1.0, 0.3333, 0.2513], ["O", 0.0014, 0.2092, 0.9192], ["Ti", 0.0013, 0.4175, 0.832], ["O", 0.8394, 0.1697, 0.6201], ["O", 0.677, 0.5514, 0.8246], ["O", 0.1586, 0.1846, 0.7758], ["O", 0.3129, 0.2916, 0.826], ["O", 0.9961, 0.532, 0.9613], ["O", 0.9646, 0.4515, 0.7191], ["O", 0.3308, 0.3357, 0.6659], ["O", 0.4411, 0.5823, 0.8209], ["O", 0.7116, 0.0606, 0.9173], ["Ta", 0.3191, 0.2204, 0.6942], ["O", 0.8179, 0.8992, 0.7026], ["O", 0.818, 0.3499, 0.9164], ["O", 0.469, 0.4736, 0.6246], ["Ta", 0.0938, 0.391, 0.7115], ["O", 0.1567, 0.8361, 0.6217], ["O", 0.1647, 0.4316, 0.6746], ["O", 0.8554, 0.676, 0.6241], ["Ta", 0.6232, 0.4501, 0.719], ["O", 0.5681, 0.312, 0.7995], ["O", 0.3263, 0.8438, 0.8158], ["O", 0.4257, 0.4341, 0.7749], ["Ta", 0.8302, 0.528, 0.9369], ["O", 0.5697, 0.8542, 0.8049], ["O", 0.486, 0.9569, 0.6214], ["Ta", 0.5057, 0.8461, 0.6481], ["Ta", 0.6255, 0.7822, 0.7128], ["O", 0.5797, 0.6002, 0.7242], ["O", 0.7007, 0.5527, 0.916], ["Ti", 0.292, 0.4694, 0.6449], ["O", 0.5171, 0.5701, 0.9603], ["Ta", 0.714, 0.3108, 0.7815], ["Ti", 0.9435, 0.574, 0.7405], ["O", 0.4105, 0.3065, 0.7286], ["Ta", 0.168, 0.6886, 0.9393], ["O", 0.493, 0.1325, 0.912], ["O", 0.1736, 0.2449, 0.7144], ["O", 0.0704, 0.2983, 0.8191], ["Ta", 0.8591, 0.6417, 0.8394], ["O", 0.2911, 0.6639, 0.9617], ["Ti", 0.9815, 0.0718, 0.7018], ["O", 0.1628, 0.825, 0.9615], ["Ta", 0.9868, 0.3567, 0.9046], ["O", 0.6722, 0.9896, 0.665], ["O", 0.9786, 0.1157, 0.667], ["Ta", 0.2052, 0.8968, 0.832], ["O", 0.0143, 0.7563, 0.8174], ["O", 0.8586, 0.5004, 0.7731], ["O", 0.3651, 0.657, 0.6271], ["Ta", 0.2505, 0.9184, 0.6852], ["O", 0.937, 0.2005, 0.7148], ["O", 0.173, 0.3627, 0.6208], ["O", 0.1935, 0.031, 0.8131], ["O", 0.8437, 0.3299, 0.8104], ["Ta", 0.0131, 0.6885, 0.6396], ["Ta", 0.7234, 0.9756, 0.7841], ["O", 0.3113, 0.3098, 0.976], ["O", 0.88, 0.9182, 0.9115], ["Ta", 0.831, 0.027, 0.6403], ["O", 0.5558, 0.7079, 0.9082], ["O", 0.6527, 0.3315, 0.743], ["O", 0.1474, 0.0304, 0.6947], ["O", 0.5352, 0.7251, 0.678], ["O", 0.7157, 0.8785, 0.7531], ["O", 0.6645, 0.8528, 0.6229], ["Ta", 0.646, 0.1614, 0.9375], ["O", 0.8138, 0.5902, 0.7184], ["O", 0.8992, 0.0298, 0.8012], ["O", 0.032, 0.0591, 0.8535], ["Ta", 0.8593, 0.0396, 0.9396], ["O", 0.1761, 0.5709, 0.8214], ["O", 0.988, 0.3381, 0.8665], ["O", 0.4981, 0.8376, 0.7257], ["O", 0.8544, 0.7621, 0.8662], ["Ta", 0.6472, 0.6813, 0.9345], ["O", 0.1399, 0.5202, 0.9139], ["O", 0.808, 0.1595, 0.9628], ["O", 0.1147, 0.8504, 0.8683], ["Ta", 0.0036, 0.9355, 0.8822], ["O", 0.3851, 0.1095, 0.6755], ["Ta", 0.3226, 0.9997, 0.8958], ["O", 0.6906, 0.3392, 0.9601], ["O", 0.6932, 0.1258, 0.7741], ["O", 0.3526, 0.8438, 0.669], ["O", 0.6498, 0.3596, 0.623], ["O", 0.5676, 0.3756, 0.6835], ["Ti", 0.4972, 0.3315, 0.6407], ["O", 0.3432, 0.6791, 0.7706], ["O", 0.3642, 0.0196, 0.8579], ["O", 0.1172, 0.7096, 0.7492], ["Ta", 0.0962, 0.1496, 0.8149], ["O", 0.9906, 0.0512, 0.9651], ["O", 0.9144, 0.5195, 0.8506], ["Ti", 0.268, 0.3203, 0.7529], ["O", 0.9457, 0.9755, 0.6205], ["O", 0.2392, 0.6128, 0.7118], ["Ta", 0.4762, 0.4309, 0.8115], ["O", 0.9887, 0.6498, 0.9171], ["O", 0.713, 0.859, 0.9587], ["Ta", 0.3619, 0.6911, 0.8087], ["O", 0.8168, 0.652, 0.9628], ["O", 0.0673, 0.7555, 0.677], ["O", 0.5195, 0.0376, 0.9626], ["O", 0.3662, 0.1869, 0.6221], ["O", 0.1826, 0.4206, 0.7477], ["O", 0.0153, 0.5359, 0.6244], ["Ta", 0.3029, 0.7484, 0.7369], ["O", 0.3021, 0.9147, 0.7212], ["O", 0.2855, 0.8304, 0.9105], ["O", 0.1786, 0.0401, 0.9036]]}, "structure_after_r2scan": {"lattice_angstrom": [[9.567, 5.524, 0.0], [-9.567, 5.524, 0.0], [0.0, 0.0, 47.945]], "sites_fractional": [["Ga", 0.0026, 0.5003, 0.5854], ["Ga", 0.1697, 0.8353, 0.5833], ["Ga", 0.9964, 0.9962, 0.5841], ["Ga", 0.1668, 0.3321, 0.5834], ["Ga", 0.3379, 0.6644, 0.5874], ["Ga", 0.3372, 0.1676, 0.5853], ["Ga", 0.498, 0.4972, 0.586], ["Ga", 0.6671, 0.8331, 0.5846], ["Ga", 0.4992, 0.9958, 0.5854], ["Ga", 0.667, 0.3355, 0.5853], ["Ga", 0.8341, 0.6663, 0.5854], ["Ga", 0.8333, 0.1676, 0.5825], ["N", 0.1725, 0.6667, 0.5727], ["N", 0.3357, 0.0008, 0.5717], ["N", 0.1668, 0.1639, 0.5724], ["N", 0.3348, 0.5001, 0.5717], ["N", 0.4992, 0.8289, 0.5716], ["N", 0.5011, 0.3351, 0.5711], ["N", 0.6666, 0.6646, 0.5731], ["N", 0.8312, 0.9993, 0.5702], ["N", 0.664, 0.1665, 0.5724], ["N", 0.836, 0.5003, 0.572], ["N", 0.0003, 0.8317, 0.5712], ["N", 0.0012, 0.3353, 0.5714], ["Ga", 0.1682, 0.6664, 0.5315], ["Ga", 0.3341, 0.0006, 0.531], ["Ga", 0.167, 0.1661, 0.5312], ["Ga", 0.3344, 0.5011, 0.5312], ["Ga", 0.4994, 0.8323, 0.5312], ["Ga", 0.5002, 0.334, 0.531], ["Ga", 0.6665, 0.666, 0.5315], ["Ga", 0.8327, 0.9994, 0.5303], ["Ga", 0.6655, 0.1667, 0.5312], ["Ga", 0.8336, 0.5, 0.5313], ["Ga", 0.9996, 0.8329, 0.5308], ["Ga", 0.0004, 0.3342, 0.5306], ["N", 0.0, 0.5, 0.5177], ["N", 0.1667, 0.8333, 0.5177], ["N", 0.0, 0.0, 0.5177], ["N", 0.1667, 0.3333, 0.5177], ["N", 0.3333, 0.6667, 0.5177], ["N", 0.3333, 0.1667, 0.5177], ["N", 0.5, 0.5, 0.5177], ["N", 0.6667, 0.8333, 0.5177], ["N", 0.5, 0.0, 0.5177], ["N", 0.6667, 0.3333, 0.5177], ["N", 0.8333, 0.6667, 0.5177], ["N", 0.8333, 0.1667, 0.5177], ["Ga", 0.0, 0.5, 0.4769], ["Ga", 0.1667, 0.8333, 0.4769], ["Ga", 0.0, 0.0, 0.4769], ["Ga", 0.1667, 0.3333, 0.4769], ["Ga", 0.3333, 0.6667, 0.4769], ["Ga", 0.3333, 0.1667, 0.4769], ["Ga", 0.5, 0.5, 0.4769], ["Ga", 0.6667, 0.8333, 0.4769], ["Ga", 0.5, 0.0, 0.4769], ["Ga", 0.6667, 0.3333, 0.4769], ["Ga", 0.8333, 0.6667, 0.4769], ["Ga", 0.8333, 0.1667, 0.4769], ["N", 0.1667, 0.6667, 0.4635], ["N", 0.3333, 1.0, 0.4635], ["N", 0.1667, 0.1667, 0.4635], ["N", 0.3333, 0.5, 0.4635], ["N", 0.5, 0.8333, 0.4635], ["N", 0.5, 0.3333, 0.4635], ["N", 0.6667, 0.6667, 0.4635], ["N", 0.8333, 1.0, 0.4635], ["N", 0.6667, 0.1667, 0.4635], ["N", 0.8333, 0.5, 0.4635], ["N", 0.0, 0.8333, 0.4635], ["N", 1.0, 0.3333, 0.4635], ["Ga", 0.1667, 0.6667, 0.4227], ["Ga", 0.3333, 1.0, 0.4227], ["Ga", 0.1667, 0.1667, 0.4227], ["Ga", 0.3333, 0.5, 0.4227], ["Ga", 0.5, 0.8333, 0.4227], ["Ga", 0.5, 0.3333, 0.4227], ["Ga", 0.6667, 0.6667, 0.4227], ["Ga", 0.8333, 1.0, 0.4227], ["Ga", 0.6667, 0.1667, 0.4227], ["Ga", 0.8333, 0.5, 0.4227], ["Ga", 0.0, 0.8333, 0.4227], ["Ga", 1.0, 0.3333, 0.4227], ["N", 0.0, 0.5, 0.4093], ["N", 0.1667, 0.8333, 0.4093], ["N", 0.0, 0.0, 0.4093], ["N", 0.1667, 0.3333, 0.4093], ["N", 0.3333, 0.6667, 0.4093], ["N", 0.3333, 0.1667, 0.4093], ["N", 0.5, 0.5, 0.4093], ["N", 0.6667, 0.8333, 0.4093], ["N", 0.5, 0.0, 0.4093], ["N", 0.6667, 0.3333, 0.4093], ["N", 0.8333, 0.6667, 0.4093], ["N", 0.8333, 0.1667, 0.4093], ["Ga", 0.0, 0.5, 0.3685], ["Ga", 0.1667, 0.8333, 0.3685], ["Ga", 0.0, 0.0, 0.3685], ["Ga", 0.1667, 0.3333, 0.3685], ["Ga", 0.3333, 0.6667, 0.3685], ["Ga", 0.3333, 0.1667, 0.3685], ["Ga", 0.5, 0.5, 0.3685], ["Ga", 0.6667, 0.8333, 0.3685], ["Ga", 0.5, 0.0, 0.3685], ["Ga", 0.6667, 0.3333, 0.3685], ["Ga", 0.8333, 0.6667, 0.3685], ["Ga", 0.8333, 0.1667, 0.3685], ["N", 0.1667, 0.6667, 0.3552], ["N", 0.3333, 1.0, 0.3552], ["N", 0.1667, 0.1667, 0.3552], ["N", 0.3333, 0.5, 0.3552], ["N", 0.5, 0.8333, 0.3552], ["N", 0.5, 0.3333, 0.3552], ["N", 0.6667, 0.6667, 0.3552], ["N", 0.8333, 1.0, 0.3552], ["N", 0.6667, 0.1667, 0.3552], ["N", 0.8333, 0.5, 0.3552], ["N", 0.0, 0.8333, 0.3552], ["N", 1.0, 0.3333, 0.3552], ["H", 0.3333, 1.0, 0.3339], ["H", 0.1667, 0.1667, 0.3339], ["H", 0.3333, 0.5, 0.3339], ["H", 0.5, 0.8333, 0.3339], ["H", 0.6667, 0.6667, 0.3339], ["H", 0.6667, 0.1667, 0.3339], ["H", 0.8333, 0.5, 0.3339], ["H", 0.0, 0.8333, 0.3339], ["H", 1.0, 0.3333, 0.3339], ["Ga", 0.0032, 0.5031, 1.0], ["Ga", 0.1653, 0.8356, 0.9999], ["Ga", 0.9957, 0.0002, 0.0023], ["Ga", 0.181, 0.3268, 0.9998], ["Ga", 0.3293, 0.6658, 0.9998], ["Ga", 0.328, 0.1816, 0.0002], ["Ga", 0.48, 0.4844, 0.9953], ["Ga", 0.667, 0.8304, 0.999], ["Ga", 0.4996, 0.0038, 0.0007], ["Ga", 0.67, 0.3342, 0.0001], ["Ga", 0.828, 0.6636, 0.0016], ["Ga", 0.8335, 0.1672, 0.0016], ["N", 0.1661, 0.6704, 0.0141], ["N", 0.3321, 0.008, 0.0116], ["N", 0.1571, 0.1573, 0.0169], ["N", 0.332, 0.5044, 0.0137], ["N", 0.4997, 0.8344, 0.0115], ["N", 0.5071, 0.3367, 0.013], ["N", 0.6604, 0.6629, 0.0127], ["N", 0.827, 0.9976, 0.0142], ["N", 0.6679, 0.1687, 0.0142], ["N", 0.8353, 0.4991, 0.0137], ["N", 0.997, 0.8323, 0.0129], ["N", 0.0079, 0.3345, 0.011], ["Ga", 0.1668, 0.6671, 0.0542], ["Ga", 0.3327, 0.0018, 0.0533], ["Ga", 0.1658, 0.1659, 0.0558], ["Ga", 0.3342, 0.5009, 0.0538], ["Ga", 0.5003, 0.8329, 0.0533], ["Ga", 0.5016, 0.3352, 0.0535], ["Ga", 0.6647, 0.6657, 0.0531], ["Ga", 0.832, 0.9991, 0.0545], ["Ga", 0.6668, 0.1675, 0.0544], ["Ga", 0.8334, 0.4996, 0.0542], ["Ga", 0.9998, 0.8333, 0.054], ["Ga", 0.0025, 0.334, 0.0531], ["N", 0.0, 0.5, 0.0675], ["N", 0.1667, 0.8333, 0.0675], ["N", 0.0, 0.0, 0.0675], ["N", 0.1667, 0.3333, 0.0675], ["N", 0.3333, 0.6667, 0.0675], ["N", 0.3333, 0.1667, 0.0675], ["N", 0.5, 0.5, 0.0675], ["N", 0.6667, 0.8333, 0.0675], ["N", 0.5, 0.0, 0.0675], ["N", 0.6667, 0.3333, 0.0675], ["N", 0.8333, 0.6667, 0.0675], ["N", 0.8333, 0.1667, 0.0675], ["Ga", 0.0, 0.5, 0.1083], ["Ga", 0.1667, 0.8333, 0.1083], ["Ga", 0.0, 0.0, 0.1083], ["Ga", 0.1667, 0.3333, 0.1083], ["Ga", 0.3333, 0.6667, 0.1083], ["Ga", 0.3333, 0.1667, 0.1083], ["Ga", 0.5, 0.5, 0.1083], ["Ga", 0.6667, 0.8333, 0.1083], ["Ga", 0.5, 0.0, 0.1083], ["Ga", 0.6667, 0.3333, 0.1083], ["Ga", 0.8333, 0.6667, 0.1083], ["Ga", 0.8333, 0.1667, 0.1083], ["N", 0.1667, 0.6667, 0.1217], ["N", 0.3333, 1.0, 0.1217], ["N", 0.1667, 0.1667, 0.1217], ["N", 0.3333, 0.5, 0.1217], ["N", 0.5, 0.8333, 0.1217], ["N", 0.5, 0.3333, 0.1217], ["N", 0.6667, 0.6667, 0.1217], ["N", 0.8333, 1.0, 0.1217], ["N", 0.6667, 0.1667, 0.1217], ["N", 0.8333, 0.5, 0.1217], ["N", 0.0, 0.8333, 0.1217], ["N", 1.0, 0.3333, 0.1217], ["Ga", 0.1667, 0.6667, 0.1625], ["Ga", 0.3333, 1.0, 0.1625], ["Ga", 0.1667, 0.1667, 0.1625], ["Ga", 0.3333, 0.5, 0.1625], ["Ga", 0.5, 0.8333, 0.1625], ["Ga", 0.5, 0.3333, 0.1625], ["Ga", 0.6667, 0.6667, 0.1625], ["Ga", 0.8333, 1.0, 0.1625], ["Ga", 0.6667, 0.1667, 0.1625], ["Ga", 0.8333, 0.5, 0.1625], ["Ga", 0.0, 0.8333, 0.1625], ["Ga", 1.0, 0.3333, 0.1625], ["N", 0.0, 0.5, 0.1759], ["N", 0.1667, 0.8333, 0.1759], ["N", 0.0, 0.0, 0.1759], ["N", 0.1667, 0.3333, 0.1759], ["N", 0.3333, 0.6667, 0.1759], ["N", 0.3333, 0.1667, 0.1759], ["N", 0.5, 0.5, 0.1759], ["N", 0.6667, 0.8333, 0.1759], ["N", 0.5, 0.0, 0.1759], ["N", 0.6667, 0.3333, 0.1759], ["N", 0.8333, 0.6667, 0.1759], ["N", 0.8333, 0.1667, 0.1759], ["Ga", 0.0, 0.5, 0.2167], ["Ga", 0.1667, 0.8333, 0.2167], ["Ga", 0.0, 0.0, 0.2167], ["Ga", 0.1667, 0.3333, 0.2167], ["Ga", 0.3333, 0.6667, 0.2167], ["Ga", 0.3333, 0.1667, 0.2167], ["Ga", 0.5, 0.5, 0.2167], ["Ga", 0.6667, 0.8333, 0.2167], ["Ga", 0.5, 0.0, 0.2167], ["Ga", 0.6667, 0.3333, 0.2167], ["Ga", 0.8333, 0.6667, 0.2167], ["Ga", 0.8333, 0.1667, 0.2167], ["N", 0.1667, 0.6667, 0.23], ["N", 0.3333, 1.0, 0.23], ["N", 0.1667, 0.1667, 0.23], ["N", 0.3333, 0.5, 0.23], ["N", 0.5, 0.8333, 0.23], ["N", 0.5, 0.3333, 0.23], ["N", 0.6667, 0.6667, 0.23], ["N", 0.8333, 1.0, 0.23], ["N", 0.6667, 0.1667, 0.23], ["N", 0.8333, 0.5, 0.23], ["N", 0.0, 0.8333, 0.23], ["N", 1.0, 0.3333, 0.23], ["H", 0.3333, 1.0, 0.2513], ["H", 0.1667, 0.1667, 0.2513], ["H", 0.3333, 0.5, 0.2513], ["H", 0.5, 0.8333, 0.2513], ["H", 0.6667, 0.6667, 0.2513], ["H", 0.6667, 0.1667, 0.2513], ["H", 0.8333, 0.5, 0.2513], ["H", 0.0, 0.8333, 0.2513], ["H", 1.0, 0.3333, 0.2513], ["O", 0.004, 0.2026, 0.9202], ["Ti", 0.0022, 0.3955, 0.8327], ["O", 0.84, 0.1646, 0.6209], ["O", 0.6772, 0.5305, 0.8255], ["O", 0.1581, 0.1641, 0.7754], ["O", 0.3136, 0.2686, 0.8268], ["O", 0.9961, 0.5272, 0.9615], ["O", 0.9612, 0.4281, 0.7211], ["O", 0.3358, 0.3286, 0.6661], ["O", 0.4397, 0.5577, 0.8216], ["O", 0.7152, 0.0581, 0.917], ["Ta", 0.3173, 0.2062, 0.6939], ["O", 0.8133, 0.8824, 0.7035], ["O", 0.8207, 0.3451, 0.9165], ["O", 0.4731, 0.4721, 0.625], ["Ta", 0.0961, 0.3756, 0.713], ["O", 0.1536, 0.8277, 0.6222], ["O", 0.1667, 0.4194, 0.6758], ["O", 0.8551, 0.6714, 0.6243], ["Ta", 0.6238, 0.4324, 0.7195], ["O", 0.5676, 0.2861, 0.8008], ["O", 0.3287, 0.8235, 0.8194], ["O", 0.4302, 0.4107, 0.7754], ["Ta", 0.8316, 0.5235, 0.9373], ["O", 0.572, 0.8334, 0.8068], ["O", 0.4837, 0.9478, 0.6222], ["Ta", 0.5054, 0.8379, 0.6491], ["Ta", 0.6216, 0.7639, 0.7141], ["O", 0.576, 0.5804, 0.7244], ["O", 0.7005, 0.5462, 0.9163], ["Ti", 0.2931, 0.4607, 0.6458], ["O", 0.5174, 0.5664, 0.9604], ["Ta", 0.7131, 0.2862, 0.7827], ["Ti", 0.9362, 0.5488, 0.7426], ["O", 0.4112, 0.2855, 0.7282], ["Ta", 0.1689, 0.6823, 0.9396], ["O", 0.4928, 0.1262, 0.9125], ["O", 0.1755, 0.2325, 0.7144], ["O", 0.0731, 0.2766, 0.8193], ["Ta", 0.8602, 0.621, 0.8405], ["O", 0.2892, 0.6549, 0.9621], ["Ti", 0.9779, 0.0546, 0.7031], ["O", 0.1654, 0.8196, 0.9616], ["Ta", 0.9862, 0.3459, 0.9047], ["O", 0.6716, 0.9825, 0.6655], ["O", 0.9748, 0.104, 0.6685], ["Ta", 0.21, 0.885, 0.8335], ["O", 0.0153, 0.7418, 0.8194], ["O", 0.858, 0.4794, 0.7759], ["O", 0.3647, 0.6488, 0.6275], ["Ta", 0.2462, 0.9009, 0.687], ["O", 0.9389, 0.1823, 0.7178], ["O", 0.1752, 0.3533, 0.6216], ["O", 0.1964, 0.0121, 0.8119], ["O", 0.8418, 0.303, 0.8113], ["Ta", 0.0103, 0.6789, 0.6399], ["Ta", 0.7227, 0.9529, 0.7852], ["O", 0.3105, 0.3082, 0.9758], ["O", 0.8773, 0.9065, 0.9117], ["Ta", 0.8315, 0.0211, 0.6408], ["O", 0.5548, 0.7026, 0.9083], ["O", 0.6571, 0.3174, 0.7439], ["O", 0.1451, 0.0154, 0.6958], ["O", 0.5343, 0.7156, 0.6787], ["O", 0.7113, 0.8538, 0.7542], ["O", 0.666, 0.8471, 0.6234], ["Ta", 0.6475, 0.1561, 0.9376], ["O", 0.8137, 0.5743, 0.72], ["O", 0.9001, 0.0074, 0.8018], ["O", 0.034, 0.0379, 0.8539], ["Ta", 0.8596, 0.0327, 0.9401], ["O", 0.1773, 0.5497, 0.823], ["O", 0.9887, 0.3165, 0.8667], ["O", 0.493, 0.817, 0.7274], ["O", 0.8598, 0.7389, 0.8684], ["Ta", 0.6468, 0.6756, 0.9344], ["O", 0.1358, 0.5115, 0.9138], ["O", 0.8094, 0.153, 0.963], ["O", 0.123, 0.8374, 0.87], ["Ta", 0.0034, 0.9171, 0.8837], ["O", 0.3814, 0.0908, 0.6772], ["Ta", 0.3234, 0.9898, 0.8964], ["O", 0.6925, 0.3336, 0.9602], ["O", 0.6902, 0.1008, 0.7749], ["O", 0.3524, 0.8304, 0.6705], ["O", 0.6563, 0.3601, 0.623], ["O", 0.5727, 0.3647, 0.6834], ["Ti", 0.5046, 0.3327, 0.6408], ["O", 0.3392, 0.6624, 0.7729], ["O", 0.3657, 0.0172, 0.8581], ["O", 0.1104, 0.6842, 0.7511], ["Ta", 0.0952, 0.1257, 0.8155], ["O", 0.9908, 0.0432, 0.9651], ["O", 0.9174, 0.4991, 0.851], ["Ti", 0.2704, 0.3013, 0.7537], ["O", 0.949, 0.9741, 0.6208], ["O", 0.2362, 0.5946, 0.7137], ["Ta", 0.4771, 0.4076, 0.8125], ["O", 0.9903, 0.6495, 0.9177], ["O", 0.713, 0.8538, 0.9588], ["Ta", 0.364, 0.6721, 0.8109], ["O", 0.8167, 0.6466, 0.9631], ["O", 0.0656, 0.7407, 0.6775], ["O", 0.5231, 0.032, 0.9627], ["O", 0.3723, 0.1853, 0.6228], ["O", 0.1853, 0.403, 0.7489], ["O", 0.0152, 0.5289, 0.6242], ["Ta", 0.2977, 0.7297, 0.739], ["O", 0.2947, 0.8944, 0.7231], ["O", 0.2928, 0.823, 0.9111], ["O", 0.1753, 0.0237, 0.9052]]}, "definitions": "The barrier for holes is the channel's valence edge less the insulator's, and that for electrons is the insulator's conduction edge less the channel's. By our own rule, the glass's valence edge passes over one filled level for every 20 anions, which in oxides usually puts it 0.2 to 0.7 eV under the highest, and with nitrogen can put it further. Its conduction edge passes over up to as many empty levels that are spread over fewer than ten atoms.", "run_times": ["r²SCAN and HSE06 on the channel's crystal (4 atoms): 11 s on 16 vCPUs (Intel Xeon).", "melt, quench and vibrations of the glass with PET-MAD, 6 runs (102 atoms): 1,696 to 1,771 s each on 4 vCPUs (AMD EPYC).", "r²SCAN relaxation of the glass in the DFT code, 6 runs (102 atoms): 335 to 1,285 s each on 16 vCPUs (AMD EPYC, Intel Xeon).", "levels of the glass in the DFT code, once with HSE06 and twice with dielectric-dependent PBE0, 6 runs (102 atoms): 290 to 463 s each on 16 vCPUs (AMD EPYC, Intel Xeon).", "melt and quench of the insulator on the channel with PET-MAD, 10 runs (279 atoms): 1,245 to 2,553 s each on 16 vCPUs (AMD EPYC).", "r²SCAN relaxation of the stack in the DFT code, 10 runs (369 atoms): 307 to 922 s each on 16 vCPUs (AMD EPYC, Intel Xeon)."]}